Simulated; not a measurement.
{"formula": "Cs2NpF6", "space_group": "P-3m1", "property": "effective masses", "method": {"name": "r²SCAN without spin–orbit coupling or phonons, as the bare bands' conductivity masses, averaged over each edge's carriers at 300 K", "program": "The DFT code and BoltzTraP2 26.3.1"}, "notes": ["A carrier's mass is the harmonic mean over directions.", "The distance to the next band is the least at one k-point, among the states within 0.1 eV of the edge.", "The masses are averaged over magnetic domains.", "The moments are held in their order, which a real crystal may have lost at 300 K. Another order, even of nearly the same energy, can halve or double a heavy mass.", "Values are capped at 50 mₑ. A heavier mass is only rough, and the interpolation's noise can make it far too light.", "In reality an actinide's 5f bands are much changed by spin–orbit coupling and by correlation, which are left out, so the figures for any edge that is made of them are only a rough guide.", "The remaining notes are on the crystal's structure and ground state.", "A partly filled 5f shell has several states in r²SCAN, and a calculation can end in one that is up to 0.1 eV per atom above the lowest, with another gap and another ranking of the magnetic orders.", "The ground state's moments on neptunium are the spins alone, without the orbital moments that spin–orbit coupling brings. The real moments on neptunium, and their order, may be quite different, or they may vanish.", "r²SCAN puts the filled 5f levels of neptunium too high and the empty ones too low, so the real gap may be much wider than r²SCAN's, as it was by 1.5 to 2 eV in our tests of three dioxides.", "r²SCAN can choose the wrong magnetic order, or give one to a crystal that really has none."], "caution": "Some of these results are doubtful; see the notes after them.", "structure": {"cell": {"a": 6.619, "c": 4.943}, "sites": [["Cs", "2d", "1/3", "2/3", 0.2966], ["Np", "1a", 0, 0, 0], ["F", "6i", 0.1604, 0.8396, 0.7666]], "relaxed_in": "r²SCAN", "starting_structure": "a calculated one, made by putting other elements into a structure from the Materials Project or the Crystallography Open Database and relaxing it with the learned potential PET-OMat"}, "values": {"electron_mass_mₑ": "over 50", "electron_masses_by_direction_mₑ": {"in the ab plane": "over 50", "along c": "over 50"}, "electron_density_of_states_mass_mₑ": 33, "effective_density_of_conduction_states_at_300_K_per_cm3": 4.7e+21, "distance_to_the_next_conduction_band_of_its_spin_eV": 0.21, "hole_mass_mₑ": "over 50", "hole_masses_by_direction_mₑ": {"in the ab plane": "over 50", "along c": "over 50"}, "hole_density_of_states_mass_mₑ": 34, "effective_density_of_valence_states_at_300_K_per_cm3": 5.1e+21, "distance_to_the_next_valence_band_of_its_spin_eV": 0.06}, "ground_state": {"method": "r²SCAN", "program": "dft", "energy_above_hull_meV_per_atom": 0, "magnetic_order": "antiferromagnetic"}, "notes_on_the_results": {"notes": ["Electrons: 6200 mₑ in the ab plane and 4100 along c, with a harmonic mean of 5300. Their density-of-states mass, with all bands and valleys, is 32.7 mₑ. At the edge's own wavevector, the next band of its spin lies 0.23 eV higher. Among the states within 0.1 eV of the edge, that vertical distance falls to about 0.21 eV.", "Holes: 1100 mₑ in the ab plane and over 100000 along c, with a harmonic mean of 1600. Their density-of-states mass, with all bands and valleys, is 34.4 mₑ. At the edge's own wavevector, the next band of its spin lies 0.07 eV lower. Among the states within 0.1 eV of the edge, that vertical distance falls to about 0.06 eV.", "The gap of these bands, 1.99 eV, is well under HSE06's, 4.16, so their edges may be other states than the real ones, or have other shapes.", "The magnetic cell is twice as large as the crystal's primitive cell. That folds the bands, so the next band can be the same one, brought from another wavevector."], "on_the_method": {"known_error": "We have no test on magnets or on bands as narrow as its electrons' and holes', whose masses depend strongly on the functional, and whose real carriers often hop as small polarons."}}, "run_times": {"this_property": ["r²SCAN single point with band energies, 5 runs (18 atoms, 120 k-points, spin-polarised): from 1.8 min (bands at 85 k-points) to 5.2 min (bands at 320 k-points) on 16 vCPUs (Intel Xeon), summing to 15 min.", "BoltzTraP2, band interpolation and Boltzmann transport (18 atoms, 14 bands, 85 irreducible k-points): 5 s on 4 vCPUs (AMD EPYC).", "Together these used 4.1 vCPU-hours."]}}